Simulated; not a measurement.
{"formula": "PdGaSn", "space_group": "F-43m", "property": "plasma frequency and Fermi velocity", "method": {"name": "r²SCAN", "program": "The DFT code and BoltzTraP2 26.3.1", "known_error": "In our tests on 28 metals, its plasma frequencies missed the measured ones by 13% in the median and were mostly too high, most of all in the magnets Fe and FeSn, at 1.7 and 2.6 times the measured."}, "notes": ["BoltzTraP2 interpolated the bands from 120 irreducible k-points. The sums over the Fermi surface are at 300 K, without spin–orbit coupling. The plasma frequency is Drude's, unscreened. All electrons are taken to have one mean free path λ, which isn't calculated. Correlations that make electrons heavier are left out.", "The remaining notes are on the crystal's structure and ground state.", "r²SCAN puts grey tin, the reference for Sn, about 0.1 eV per atom too far below white tin, the metal (against the real difference in Mehl et al., arXiv:2010.07168). So a metal's formation energy can be about 0.1 eV too high for each Sn atom, as our fit to measured intermetallics also finds, with a wide scatter. That changes its energy above the hull only where elemental Sn is a competing phase."], "structure": {"cell": {"a": 6.207}, "sites": [["Pd", "4a", 0, 0, 0], ["Ga", "4c", 0.25, 0.25, 0.25], ["Sn", "4d", 0.75, 0.75, 0.75]], "relaxed_in": "r²SCAN", "starting_structure": "a calculated one from the Open Quantum Materials Database"}, "values": {"plasma_frequency_eV": 7.63, "rms_fermi_velocity_1e5_m_per_s": 11.6, "resistivity_times_mean_free_path_1e-16_ohm_m2": 10.4}, "ground_state": {"method": "r²SCAN", "program": "dft", "energy_above_hull_meV_per_atom": 48, "magnetic_order": "none"}, "notes_on_the_results": {"notes": ["On their own k-mesh, these sums have 0.33 states per eV and atom at the Fermi level."]}, "run_times": {"this_property": ["r²SCAN single point with band energies, 3 runs (3 atoms, 9×9×9 k-mesh): from 7 s (bands at 56 k-points) to 11 s (bands at 320 k-points) on 4 vCPUs (AMD EPYC), summing to 27 s.", "BoltzTraP2, band interpolation and Boltzmann transport, 2 runs (3 atoms): 9 s (3 bands, 56 irreducible k-points) and 10 s (4 bands, 120 irreducible k-points) on 4 vCPUs (AMD EPYC).", "Together these used 3.1 vCPU-minutes."]}}